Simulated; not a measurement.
{"formula": "MoRh2Pt4", "space_group": "C2/m", "property": "orbital make-up of the electronic states", "method": {"name": "r²SCAN, with Löwdin's projections of the states", "program": "our DFT code", "known_error": "In our tests on 61 crystals, our DFT code and VASP agreed within 0.05 eV on a centre and 1 point on a share nine times in ten, but another choice of orbitals often changes a share by 10 to 60% of itself, and typically moves a centre by 0.1 eV, or by 0.3 for an early metal's d and 0.7 for a metal's p."}, "notes": ["Our DFT code projects the states on free atoms' orbitals, made orthogonal by Löwdin's method, and our own script averages over energy, so counts and shares are approximate.", "A shell's centre is the mean energy of the middle 80% of its filled states, over all its element's atoms, and its marks are the means around their 10% and 90% points. Its count includes its share of the bonds, so a formally empty shell has one too.", "Energies are from the Fermi level, and states are counted down to −12 eV, or −17 for Mo 4d. A shell may have gaps between its marks, so its centre is a mean and needn't be a level. Weight in a distant band can pull a mark far out, and the centre too.", "Densities of states are of both spins, and are converged to about 5%, except beside narrow peaks and in dips. Those at the Fermi level are averaged over about 0.1 eV, so beside a steep edge they take in its tail.", "The rest of the states lies in shells that aren't named, such as most elements' outer s, or in no orbital, as between the atoms. Most metals' empty p shells aren't projected on, so their neighbours' counts and shares take in part of that weight.", "These states are calculated without spin–orbit coupling, which would split Pt 5d."], "structure": {"cell": {"a": 8.71, "b": 3.873, "c": 6.212, "beta": 98.69}, "sites": [["Mo", "2a", 0, 0, 0], ["Rh", "4i", 0.2883, 0, 0.8712], ["Pt", "4i", 0.1475, 0, 0.4198], ["Pt", "4i", 0.4337, 0, 0.2815]], "relaxed_in": "r²SCAN", "starting_structure": "a calculated one from the Alexandria database"}, "values": {"filled_shells": {"Mo 4d": {"electrons_per_atom": 5.0, "centre_eV": -3.39, "lower_mark_eV": -6.1, "upper_mark_eV": -0.7}, "Rh 4d": {"electrons_per_atom": 8.2, "centre_eV": -3.0, "lower_mark_eV": -5.7, "upper_mark_eV": -0.7}, "Pt 5d": {"electrons_per_atom": 8.9, "centre_eV": -3.8, "lower_mark_eV": -6.3, "upper_mark_eV": -1.1}}, "states_at_the_fermi_level_per_eV_per_atom": 0.83, "mean_states_per_eV_per_atom_in_ranges_from_the_fermi_level": {"−1.5 to 0 eV": 1.03, "−0.3 to 0 eV": 0.88, "0 to 0.3 eV": 0.94, "0 to 1.5 eV": 0.85}, "shares_at_the_fermi_level_percent": {"Pt 5d": 49, "Rh 4d": 32, "Mo 4d": 11, "the rest": 8}, "states_at_the_fermi_level_per_eV_per_atom_of_its_element": {"Mo 4d": 0.67, "Rh 4d": 0.92, "Pt 5d": 0.72}}, "ground_state": {"method": "r²SCAN", "program": "our DFT code", "energy_above_hull_meV_per_atom": 25, "magnetic_order": "none"}, "notes_on_the_results": {"notes": ["Within 1.5 eV of the Fermi level the density of states, per eV and atom and averaged over about 0.1 eV, is highest (1.23) at the lower end of that range. Within 1.5 eV of the Fermi level it is lowest (0.56) at +1.00 eV."]}, "run_times": {"this_property": ["Our DFT code, r²SCAN single point with density of states (7 atoms, 600 k-points, 3,971-point k-mesh for the density of states): 38 s on 16 vCPUs (AMD EPYC)."]}}